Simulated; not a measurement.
{"formula": "K2LiZnF6", "space_group": "Fm-3m", "property": "magnetocrystalline anisotropy and orbital moments", "method": {"name": "r²SCAN with spin–orbit coupling, by second variation with a local stand-in for r²SCAN's exchange–correlation kernel in the spins' response", "program": "dft", "known_error": "On 20 ferromagnetic metals in our tests, given their measured structures and orders, it had the measured easy direction for 15 and the anisotropy constant within a factor of two for 10, but another order can reverse its sign."}, "notes": ["These values belong to the calculated collinear order, which may well not be the real one, and another order would have others.", "The finest k-mesh has 343 points, with 79 empty bands and a smearing of 0.1 eV.", "By its cubic symmetry the crystal has no anisotropy of second order.", "The remaining notes are on the crystal's structure and ground state.", "Without a U, r²SCAN can turn an insulating oxide or halide with moments into a metal.", "r²SCAN can give a metal moments that are too large, or that the real one lacks, and can choose the wrong order."], "caution": "The crystal's structure or ground state is in some doubt; see the notes after the results.", "structure": {"cell": {"a": 7.944}, "sites": [["K", "8c", 0.25, 0.25, 0.25], ["Li", "4a", 0, 0, 0], ["Zn", "4b", 0.5, 0.5, 0.5], ["F", "24e", 0.2557, 0, 0]], "relaxed_in": "r²SCAN", "starting_structure": "a calculated one from the Alexandria database"}, "values": {"anisotropy_constant_MJ_per_m3": null}, "ground_state": {"method": "r²SCAN", "program": "dft", "energy_above_hull_meV_per_atom": 0, "magnetic_order": "ferromagnetic"}, "notes_on_the_results": {"notes": ["None of the figures below is given as a value, since it is an oxide or a halide that comes out as a metal, which is often false and then spoils the anisotropy.", "Spin–orbit coupling is added to the collinear state by second variation. In r²SCAN the spin moments within atomic spheres are Zn 0.27, F 0.12 μB. The net spin moment gives μ₀M = 0.09 T.", "Orbital moments within atomic spheres, in second variation, with the spins along a, and positive where parallel to the atom's spin: Zn 0.019 μB.", "The remaining notes are on the crystal's structure and ground state.", "The Zn ions lie on a symmetry axis and, by a rough count from the net moment, may have their d level partly filled. Uniform strains that split it led to no clearly lower state, but no run started from a Jahn–Teller distortion that alternates from ion to ion. So r²SCAN could have missed a gap that needs such a distortion, or an order of the orbitals or charges."]}, "run_times": {"this_property": ["r²SCAN single point with force-theorem magnetic anisotropy (10 atoms, 7×7×7 k-mesh, spin-polarised): 30 s on 4 vCPUs (Intel Xeon)."]}}